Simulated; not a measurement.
{"formula": "Cs2TlAs", "space_group": "Amm2", "property": "phonon spectrum", "method": {"name": "harmonic phonons by finite displacements in r²SCAN+rVV10", "program": "Our DFT code for the forces and phonopy 4.13 for the interpolation, with our own scripts for the force constants and sums", "known_error": "In our tests of r²SCAN, 11 of 136 crystals with a measured structure had an imaginary mode, and in 7 crystals whose lowest mode was at 20i to 73i cm⁻¹, VASP's lay within 9 cm⁻¹ of it."}, "notes": ["The force constants are from frozen waves at 6 distinct wavevectors, on a superlattice that is at least 8 Å across.", "The LO–TO splitting is from Born charges and ε∞ found by perturbation theory in our DFT code with r²SCAN.", "The optical frequencies at Γ are without the shift of the longitudinal modes.", "The zone's boundary is listed only where a wave doubles the cell.", "The dispersion's lines are in the reciprocal axes of the conventional cell, and run from Γ up to the wave that doubles the primitive cell. A point with * is interpolated, which is least sure for the lowest branches, and can make a real mode imaginary. At ζ = 0 the longitudinal modes have their shift for that direction. On a superlattice under 10 Å across, a low mode with * can be off by half or more, as one was in our test of HfVGe.", "A negative frequency is an imaginary one.", "Wavevectors q are in the reciprocal axes of the conventional cell.", "The vibrations are calculated without spin–orbit coupling, which can shift them with such heavy atoms."], "caution": "Some of these results are doubtful; see the notes after them.", "values": {"has_imaginary_modes": true, "most_imaginary_frequency_cm-1": -9, "most_imaginary_at": "q = (0, 0, 1)", "highest_frequency_cm-1": 163, "optical_frequencies_at_gamma_cm-1": [34, 38, 51, 52, 60, 67, 78, 127, 158], "highest_longitudinal_frequency_at_gamma_cm-1": 163, "frequencies_at_zone_boundary_cm-1": {"q = (0, 0, 1)": [-9, 21, 26, 32, 42, 50, 54, 59, 62, 80, 126, 162], "q = (1/2, 1/2, 1/2)": [22, 28, 40, 44, 49, 57, 60, 65, 70, 81, 137, 157], "q = (1/2, 0, 1)": [24, 46, 47, 48, 49, 53, 60, 68, 68, 68, 135, 157], "q = (0, 1/2, 1/2)": [25, 33, 36, 38, 40, 45, 57, 61, 74, 87, 126, 155], "q = (1/2, 0, 0)": [37, 45, 46, 47, 47, 55, 60, 62, 65, 69, 136, 160]}, "dispersion_cm-1": {"(ζ, 0, 0)": {"ζ = 0": [0, 0, 0, 36, 38, 52, 53, 60, 67, 78, 158, 162], "ζ = 1/8*": [5, 14, 21, 37, 41, 52, 56, 59, 66, 77, 155, 162], "ζ = 1/4*": [17, 27, 35, 42, 47, 54, 57, 60, 64, 75, 147, 162], "ζ = 3/8*": [32, 37, 38, 51, 53, 55, 58, 58, 65, 72, 140, 161], "ζ = 1/2": [37, 45, 46, 47, 47, 55, 60, 62, 65, 69, 136, 160]}, "(0, ζ, 0)": {"ζ = 0": [0, 0, 0, 34, 39, 51, 52, 62, 67, 94, 127, 158], "ζ = 1/4*": [14, 21, 29, 37, 39, 47, 57, 60, 69, 93, 126, 157], "ζ = 1/2*": [26, 33, 36, 39, 40, 43, 58, 62, 73, 87, 126, 155], "ζ = 3/4*": [19, 27, 34, 36, 44, 50, 50, 62, 65, 83, 126, 158], "ζ = 1": [-9, 21, 26, 32, 42, 50, 54, 59, 62, 80, 126, 162]}, "(0, 0, ζ)": {"ζ = 0": [0, 0, 0, 34, 38, 51, 59, 60, 70, 78, 127, 163], "ζ = 1/4*": [-3, 6, 14, 33, 37, 52, 58, 60, 69, 78, 127, 163], "ζ = 1/2*": [-6, 12, 26, 33, 34, 52, 55, 59, 67, 79, 127, 163], "ζ = 3/4*": [-8, 17, 30, 32, 37, 52, 53, 59, 64, 79, 126, 162], "ζ = 1": [-9, 21, 26, 32, 42, 50, 54, 59, 62, 80, 126, 162]}}, "density_of_states": {"bin_width_cm-1": 10, "percent_of_modes": [0, 3, 9, 15, 16, 15, 16, 5, 4, 0, 0, 0, 1, 3, 4, 8, 1], "percent_imaginary": "<0.1"}, "mean_frequency_cm-1": null, "zero_point_energy_meV_per_atom": null, "vibrational_entropy_J_per_K_mol_atoms": null, "isochoric_heat_capacity_J_per_K_mol_atoms": null}, "structure": {"cell": {"a": 4.412, "b": 5.622, "c": 13.786}, "sites": [["Cs", "2a", 0, 0, 0], ["Cs", "2b", 0.5, 0, 0.3015], ["Tl", "2a", 0, 0, 0.7016], ["As", "2b", 0.5, 0, 0.5784]], "relaxed_in": "r²SCAN+rVV10", "starting_structure": "a calculated one from the Alexandria database"}, "ground_state": {"method": "r²SCAN+rVV10", "program": "our DFT code", "energy_above_hull_meV_per_atom": 40, "magnetic_order": "none"}, "notes_on_the_results": {"notes": ["There are imaginary modes at 1 of the 6 wavevectors that were calculated. The lowest calculated mode is 9i cm⁻¹ at the zone-boundary point q = (0, 0, 1). It has 45% of its kinetic energy on Cs, 41% on Tl and 14% on As, and moves the atoms mostly along a. So the crystal would probably distort at 0 K, unless zero-point motion prevents it. Heat can make such a structure stable, which harmonic phonons can't show.", "The sums over the modes don't count as values, since they need every mode to be real. With every imaginary mode taken as a real one of the same size, the sums over the zone give a mean frequency of 66 cm⁻¹, a zero-point energy of 12.2 meV per atom, and at 298 K an entropy of 58.0 and a heat capacity of 24.7 J/(K·mol of atoms). The lowest gap in the spectrum runs from 94 to 126 cm⁻¹.", "The remaining notes are on the crystal's structure and ground state.", "The crystal lies 40 meV per atom above another structure of this formula, one built by analogy with a form of Na₂TlAs, in space group P2_1/m.", "In r²SCAN+rVV10, a gap as narrow as this crystal's is often half the real one, or less."]}, "run_times": {"this_property": ["Our DFT code, r²SCAN+rVV10 single point (4 atoms, 384 k-points): 25 s on 4 vCPUs (Intel Xeon).", "Our DFT code, r²SCAN+rVV10 single point, 36 runs: from 10 s (4 atoms, 384 k-points) to 36 s (8 atoms, 192 k-points) on 16 vCPUs (Intel Xeon), summing to 13 min.", "Our DFT code, r²SCAN DFPT permittivity and Born charges with their ground state (4 atoms, 240 k-points, further k-points of its own for the field's response): 25 s on 16 vCPUs (AMD EPYC).", "phonopy, phonon spectrum and thermal properties from given force constants (4 atoms): 2 s on 4 vCPUs (Intel Xeon).", "phonopy, phonon density of states from given force constants (4 atoms): 2 s on 4 vCPUs (Intel Xeon).", "phonopy, phonon dispersion from given force constants (4 atoms): 2 s on 4 vCPUs (Intel Xeon).", "Together these used 3.6 vCPU-hours."]}}